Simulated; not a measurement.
{"title": "Co-reactant's ligand exchange, on α-cristobalite SiO₂(101) with 4.9 single silanols per nm²: first AlMe₂(OiPr) monomer binds at O–H and loses Me as CH₄; and in this step H₂O replaces the grafted group's Me with OH, releasing CH₄, helped by one H₂O from the gas, which passes the proton on", "sort": "co-reactant's ligand exchange", "process": "Steps of this sort occur in a co-reactant's half-cycle of atomic layer deposition. These molecules and this surface are one of many combinations that were calculated for comparison, and need not be a working process.", "equation": "O–AlMe(OiPr)* + H₂O + H₂O → O–Al(OH)(OiPr)* + CH₄ + H₂O", "notation": "A star marks what is bound to the surface. The atoms before a grafted atom count the surface's hydrogens that its ligands have taken, and it may be bonded to more. Me is methyl and OiPr is isopropoxo. Energies from the gas include the helping molecule's own adsorption.", "surface": "α-cristobalite SiO₂(101) with 4.9 single silanols per nm², carrying the product of O–H* + AlMe₂(OiPr) → O–AlMe(OiPr)* + CH₄. Its Al atom is bonded to one O and one OH of the face's own", "molecules": ["AlMe₂(OiPr), isopropoxodimethylaluminium (DMAI)", "H₂O, water", "CH₄, methane"], "series": [{"series": "on α-cristobalite SiO₂(101) with 4.9 single silanols per nm²: first a precursor of Al binds at O–H and loses Me as CH₄; and in this step H₂O replaces the grafted group's Me with OH, releasing CH₄, helped by one H₂O from the gas, which passes the proton on", "what_changes": "the rest of the precursor", "here": "AlMe₂(OiPr) monomer"}, {"series": "on α-cristobalite SiO₂(101) with 4.9 single silanols per nm²: first AlMe₂(OiPr) monomer binds at O–H and loses Me as CH₄; and in this step H₂O replaces the grafted group's Me with OH, releasing CH₄, with or without a helper, whose own adsorption counts in energies from the gas", "what_changes": "the helping molecule", "here": "one H₂O from the gas, which passes the proton on"}], "method": {"slab": "The slab was cut from the bulk crystal, with two sheets of tetrahedra. Its lowest layers are held at the bulk's places, and their cut bonds are capped with H. Its top was annealed with the learned potential PET-MAD-S 1.6, and r²SCAN+rVV10 then chose among several forms. The cell has r²SCAN+rVV10's own lattice constants. For this record DFT relaxed all but the 40 held atoms of the slab's 127 (AlSi₃₂C₄H₂₅O₆₅), in a periodic cell of 12.86 by 12.86 Å at 99° (1.63 nm²) that is 27.5 Å high.", "dft": "Plane-wave PAW DFT in our DFT code, with a cutoff of 540 eV (around which the plane waves fade out), the Γ point alone, Gaussian smearing of 0.01 eV and a dipole correction. Each gas is one molecule in a box, at the same cutoff. Structures were converged on r²SCAN+rVV10's own forces, to 0.03 eV/Å unless a doubt says otherwise, by our optimiser, in which a learned potential only chooses the next point. Each energy is then a single point with a search for lower electronic states, magnetic ones included. The values in HSE06-D3(BJ), rev-vdW-DF2, RPBE and ωB97M-V are such single points on r²SCAN+rVV10's structures, and not those methods' own minima or saddles. RPBE has no dispersion term, so can put a state that dispersion binds, as it does a large adsorbed molecule, far too high.", "search": "Paths were searched with the potential PET-MAD (PET-MAD-S 1.6, learned from r²SCAN without spin), with D3(BJ) added. From 1 choice of reacting atoms it relaxed 209 poses with the bonds half made, tried to climb from 21 of them to saddles, and drove the bonds from 20 other starts, and found 38 paths, repeats included. A second learned potential made 145 further searches for saddles and relaxed 200 poses of the adsorbed gas. The path that is given began as the second potential's proposal. 8 of the lowest paths were then tried in DFT. The record gives one that runs downhill from the gas if there is one, and otherwise the lowest, preferring those without side reactions. Each saddle has a negative curvature in DFT, and was followed down on both sides. A lower path, or another reaction altogether, may exist. Any barrier between the gas and the path's start wasn't searched for in DFT.", "clusters": "A value “on a cluster” is the slab's in ωB97M-V, plus the named method's less ωB97M-V's on CH17AlO6Si2, which is cut from each structure around the reacting atoms, with H on its 8 cut bonds. A gas is its own cluster. Those runs are our DFT code's, all-electron and scalar-relativistic, with the functionals in x2c-TZVPPall with added diffuse functions, and with no counterpoise correction. CCSD(T) is on restricted Hartree–Fock orbitals, with a frozen core and frozen natural orbitals, in x2c-TZVPPall, and MP2 adds the step to x2c-QZVPPall with diffuse functions, without extrapolating. Whatever the cluster leaves out, such as most of a molecule's binding by dispersion, stays the hybrid's. As a test of the cut, the change from r²SCAN+rVV10 to ωB97M-V in the barrier differs by 0.01 eV between cluster and slab, or 1% of that value.", "zero_point_terms": "They are harmonic, from the vibrations of 15 atoms at and around the reacting bonds, with all the others held. Each is for r²SCAN+rVV10's own states, and needn't suit a method whose value is between others.", "warnings": "The optimiser's points go through the program's interface for dynamics, which can warn of a trajectory's energy whenever the search jumps to an unrelated structure. A real change of electronic state at a given structure shows against its single point, and is then listed as a doubt."}, "known_errors": ["This sort of step missed our check against measurements. Against 4 measured apparent activation energies, of silanes with silica's OH and of water with Al–CH₃, with zero-point terms added, r²SCAN+rVV10 was off by 0.27 eV on average (31% of their mean size), and too low in 2. On the same structures the error was 0.26 eV (30%) in HSE06-D3(BJ), 0.28 eV (33%) in rev-vdW-DF2, 0.48 eV (56%) in RPBE. Of 5 differences over 0.3 eV between those cases, r²SCAN+rVV10 had the right sign in 3, and was off by 0.45 eV (55%) on average. One reference was measured in supercritical CO₂, and one is our slope through two measured rates. No barrier of a metal precursor, or on a nitride, was checked. As a rough test of energies, one molecule's ligand exchanges in r²SCAN+rVV10 released this share of a whole cycle's measured heat, which includes the film's condensation: 72% for Al₂O₃.", "In 97 random steps of this kind, searched with one potential, a second search with twice the tries found a path more than 0.1 eV lower, or one with no barrier, in 16, where barriers averaged 0.9 eV. Three slower ones hadn't ended, and neither search can find a mechanism that wasn't among its routes.", "On our structures, mostly of non-metals, VASP's single points repeated 133 of r²SCAN+rVV10's barriers to 0.008 eV on average (1% of their mean size), and 159 reaction energies to 0.012 eV (1%). A finer k-mesh moved such values by under 0.01 eV on average (under 1%), and by 0.17 eV at most.", "Energies are electronic ones, extrapolated to no smearing, with no zero-point, thermal or entropy terms and no spin–orbit coupling. They hold for this slab and coverage, and the slab's size wasn't varied for this case."], "reacting_bonds": {"site_and_mechanism": "at the grafted Al, with H₂O passing the proton on", "bonds_to_form": ["H129–O131", "H132–C113", "Al112–O128"], "bonds_to_break": ["O131–H132", "O128–H129", "Al112–C113"]}, "outcome": "One saddle was found on the path.", "values": [{"quantity": "barrier", "definition": "The energy of the saddle less that of the path's start.", "eV": {"r²SCAN+rVV10": 1.11, "CCSD(T) on a cluster": 1.36, "HSE06-D3(BJ)": 1.19, "rev-vdW-DF2": 1.11, "RPBE": 1.17, "ωB97M-V": 1.29}, "agreement": "The slab's 4 methods with dispersion span 0.18 eV, or 16% of r²SCAN+rVV10's value.", "zero_point_term_to_add_eV": {"r²SCAN+rVV10": -0.1}}, {"quantity": "saddle's energy from the gas", "definition": "The energy of the saddle less that of the reactants apart. It's negative where the saddle lies below the gas's level.", "eV": {"r²SCAN+rVV10": -0.55, "CCSD(T) on a cluster": -0.13, "HSE06-D3(BJ)": -0.37, "rev-vdW-DF2": -0.39, "RPBE": 0.19, "ωB97M-V": -0.23}, "agreement": "The slab's 4 methods with dispersion agree on the sign, and span 0.32 eV, or 58% of r²SCAN+rVV10's value. RPBE, without dispersion, has the opposite sign to r²SCAN+rVV10.", "zero_point_term_to_add_eV": {"r²SCAN+rVV10": 0.12}}, {"quantity": "reverse barrier", "definition": "The energy of the saddle less that of the path's end.", "eV": {"r²SCAN+rVV10": 1.62, "CCSD(T) on a cluster": 1.96, "HSE06-D3(BJ)": 1.67, "rev-vdW-DF2": 1.61, "RPBE": 1.75, "ωB97M-V": 1.84}, "agreement": "The slab's 4 methods with dispersion span 0.23 eV, or 14% of r²SCAN+rVV10's value.", "zero_point_term_to_add_eV": {"r²SCAN+rVV10": -0.06}}, {"quantity": "adsorption energy", "definition": "The energy of the path's start less that of the reactants apart. It's negative where the gas binds. The value includes a change of the surface's own, in which O104–Al112 parted. Only places near the reacting sites were searched.", "eV": {"r²SCAN+rVV10": -1.66, "CCSD(T) on a cluster": -1.49, "HSE06-D3(BJ)": -1.56, "rev-vdW-DF2": -1.5, "RPBE": -0.98, "ωB97M-V": -1.51}, "agreement": "The slab's 4 methods with dispersion agree on the sign, and span 0.16 eV, or 10% of r²SCAN+rVV10's value. RPBE, without dispersion, has the same sign as r²SCAN+rVV10.", "zero_point_term_to_add_eV": {"r²SCAN+rVV10": 0.23}}, {"quantity": "reaction energy", "definition": "The energy of the products apart less that of the reactants apart. It's negative where the step releases energy. The surface after was relaxed from this path's end, and may not be in its lowest form.", "eV": {"r²SCAN+rVV10": -1.42, "CCSD(T) on a cluster": -1.38, "HSE06-D3(BJ)": -1.3, "rev-vdW-DF2": -1.29, "RPBE": -1.39, "ωB97M-V": -1.34}, "agreement": "The slab's 4 methods with dispersion agree on the sign, and span 0.13 eV, or 9% of r²SCAN+rVV10's value. RPBE, without dispersion, has the same sign as r²SCAN+rVV10.", "zero_point_term_to_add_eV": {"r²SCAN+rVV10": 0.04}}, {"quantity": "reaction energy to the lowest product found", "definition": "The same equation's energy, to the lowest product of a separate search over sites and conformers, which a learned potential proposed and DFT relaxed. No path to that product was calculated. This case's series take this value. Its route or site, before it relaxed: at the grafted Al, with H₂O passing the proton on. In it Al112 is bonded to O128, O98, O120 and O104; O128 is bonded to H130 and Al112.", "eV": {"r²SCAN+rVV10": -1.51, "HSE06-D3(BJ)": -1.39, "rev-vdW-DF2": -1.4, "RPBE": -1.38, "ωB97M-V": -1.45}, "agreement": "The slab's 4 methods with dispersion agree on the sign, and span 0.12 eV, or 8% of r²SCAN+rVV10's value. RPBE, without dispersion, has the same sign as r²SCAN+rVV10."}, {"quantity": "reaction energy before anything leaves", "definition": "The energy of the path's end less that of the reactants apart.", "eV": {"r²SCAN+rVV10": -2.18, "CCSD(T) on a cluster": -2.09, "HSE06-D3(BJ)": -2.05, "rev-vdW-DF2": -2.0, "RPBE": -1.56, "ωB97M-V": -2.06}, "agreement": "The slab's 4 methods with dispersion agree on the sign, and span 0.18 eV, or 8% of r²SCAN+rVV10's value. RPBE, without dispersion, has the same sign as r²SCAN+rVV10.", "zero_point_term_to_add_eV": {"r²SCAN+rVV10": 0.18}}, {"quantity": "desorption energy of what leaves", "definition": "The energy of the products apart less that of the path's end. It includes the surface's relaxation afterwards, and no barrier to it was searched for.", "eV": {"r²SCAN+rVV10": 0.76, "CCSD(T) on a cluster": 0.71, "HSE06-D3(BJ)": 0.75, "rev-vdW-DF2": 0.71, "RPBE": 0.17, "ωB97M-V": 0.72}, "agreement": "The slab's 4 methods with dispersion agree on the sign, and span 0.05 eV, or 7% of r²SCAN+rVV10's value. RPBE, without dispersion, has the same sign as r²SCAN+rVV10.", "zero_point_term_to_add_eV": {"r²SCAN+rVV10": -0.14}}], "rate_constants": {"about": "log₁₀ of rates in s⁻¹ over one saddle at one site, by harmonic transition-state theory. Each takes its method's energies, and r²SCAN+rVV10's quantum vibrations of the atoms that the zero-point terms cover, with those under 50 cm⁻¹ raised to that. The spread is that of the methods with dispersion. It isn't the whole error, since tunnelling, other paths, anharmonic motion and the other atoms' entropy are left out. None is given where a barrier is too low for the theory, or from a molecule that the method binds by under 3kT. They haven't been checked against measurements, and aren't rates of growth or etching.", "tables": [{"of": "From the path's start over the saddle. The molecule can desorb instead, so this doesn't rank gases by how readily they react.", "rates": [{"celsius": 100, "log10_per_second": {"r²SCAN+rVV10": -1.4, "CCSD(T) on a cluster": -4.7, "HSE06-D3(BJ)": -2.4, "rev-vdW-DF2": -1.3, "RPBE": -2.2, "ωB97M-V": -3.8}, "spread_in_decades": 3.4}, {"celsius": 200, "log10_per_second": {"r²SCAN+rVV10": 1.5, "CCSD(T) on a cluster": -1.1, "HSE06-D3(BJ)": 0.6, "rev-vdW-DF2": 1.5, "RPBE": 0.9, "ωB97M-V": -0.4}, "spread_in_decades": 2.6}, {"celsius": 300, "log10_per_second": {"r²SCAN+rVV10": 3.3, "CCSD(T) on a cluster": 1.2, "HSE06-D3(BJ)": 2.6, "rev-vdW-DF2": 3.4, "RPBE": 2.8, "ωB97M-V": 1.8}, "spread_in_decades": 2.2}, {"celsius": 400, "log10_per_second": {"r²SCAN+rVV10": 4.6, "CCSD(T) on a cluster": 2.8, "HSE06-D3(BJ)": 4.0, "rev-vdW-DF2": 4.6, "RPBE": 4.2, "ωB97M-V": 3.3}, "spread_in_decades": 1.8}]}, {"of": "Backwards from the path's end over the saddle. The molecule can desorb instead, so this doesn't rank gases by how readily they react.", "rates": [{"celsius": 100, "log10_per_second": {"r²SCAN+rVV10": -10.7, "CCSD(T) on a cluster": -15.2, "HSE06-D3(BJ)": -11.4, "rev-vdW-DF2": -10.5, "RPBE": null, "ωB97M-V": -13.6}, "spread_in_decades": 4.7}, {"celsius": 200, "log10_per_second": {"r²SCAN+rVV10": -6.4, "CCSD(T) on a cluster": -10.0, "HSE06-D3(BJ)": -7.0, "rev-vdW-DF2": -6.3, "RPBE": null, "ωB97M-V": -8.7}, "spread_in_decades": 3.7}, {"celsius": 300, "log10_per_second": {"r²SCAN+rVV10": -3.7, "CCSD(T) on a cluster": -6.6, "HSE06-D3(BJ)": -4.1, "rev-vdW-DF2": -3.6, "RPBE": null, "ωB97M-V": -5.6}, "spread_in_decades": 3.0}, {"celsius": 400, "log10_per_second": {"r²SCAN+rVV10": -1.8, "CCSD(T) on a cluster": -4.2, "HSE06-D3(BJ)": -2.1, "rev-vdW-DF2": -1.6, "RPBE": null, "ωB97M-V": -3.4}, "spread_in_decades": 2.6}]}]}, "states": {"about": "All of these are r²SCAN+rVV10's, unless a key names another method. An atom's number is its place in the cell, and a bonded neighbour is any atom within about 1.3 times the sum of the covalent radii, which at a saddle can be a mere contact. Energies count from the surface before the step, with any arriving gas far away. An imaginary wavenumber is from DFT's curvature along a direction that the optimiser's model gave, so its size is a lower limit. Stiff vibrations are the harmonic ones above 1300 cm⁻¹, of the atoms around the reacting bonds alone. A slab's gap and edges are those of the whole thin slab at its k-points, surface states and underside included, so they aren't the material's own. Where a molecule has no bound empty level, its LUMO is a state of its box. The dipole is the whole cell's, and is positive where its positive end is on top.", "in_order": [{"state": "the surface before the step", "is": "a minimum", "lengths_Å": {"Al112–C113": 1.94}, "stiff_vibrations_per_cm": [1450, 1453, 3012, 3077, 3087, 3659], "bonded_neighbours_Å": {"Al112": "O98 1.73, O120 1.74, O104 1.99, C113 1.94", "C113": "H115 1.09, H116 1.09, H114 1.09, Al112 1.94"}, "bader_charges_e": {"Al112": 2.52, "C113": -0.74}, "gap_eV": {"r²SCAN+rVV10": 5.28, "HSE06-D3(BJ)": 6.23}, "band_edges_from_the_vacuum_eV": {"r²SCAN+rVV10": {"highest_filled": -6.73, "lowest_empty": -1.45}, "HSE06-D3(BJ)": {"highest_filled": -7.49, "lowest_empty": -1.26}}, "dipole_e_Å": 0.06}, {"state": "the first arriving gas", "is": "a molecule of H₂O", "lengths_Å": {"O128–H129": 0.96}, "stiff_vibrations_per_cm": [1642, 3811, 3913], "bonded_neighbours_Å": {"O128": "H129 0.96, H130 0.96", "H129": "O128 0.96"}, "bader_charges_e": {"O128": -1.13, "H129": 0.57}, "homo_lumo_gap_eV": {"r²SCAN+rVV10": 7.22, "HSE06-D3(BJ)": 7.97}}, {"state": "the second arriving gas", "is": "a molecule of H₂O", "lengths_Å": {"O131–H132": 0.96}, "stiff_vibrations_per_cm": [1642, 3811, 3913], "bonded_neighbours_Å": {"O131": "H132 0.96, H133 0.96", "H132": "O131 0.96"}, "bader_charges_e": {"O131": -1.13, "H132": 0.57}, "homo_lumo_gap_eV": {"r²SCAN+rVV10": 7.22, "HSE06-D3(BJ)": 7.97}}, {"state": "the path's start", "is": "a minimum", "energy_eV": -1.66, "lengths_Å": {"H129–O131": 1.67, "H132–C113": 4.14, "Al112–O128": 1.88, "O131–H132": 0.96, "O128–H129": 0.99, "Al112–C113": 1.94}, "bonded_neighbours_Å": {"Al112": "O98 1.72, O120 1.77, O128 1.88, C113 1.94", "C113": "H114 1.09, H116 1.09, H115 1.10, Al112 1.94", "O128": "H130 0.99, H129 0.99, Al112 1.88", "H129": "O128 0.99", "O131": "H132 0.96, H133 0.98", "H132": "O131 0.96"}, "bader_charges_e": {"Al112": 2.53, "C113": -0.73, "O128": -1.37, "H129": 0.66, "O131": -1.21, "H132": 0.6, "sum over the atoms from the gas": -0.02}, "gap_eV": {"r²SCAN+rVV10": 5.57, "HSE06-D3(BJ)": 6.34}, "dipole_e_Å": 0.43, "other_bonds_since_the_reactants": "O104–Al112 parted"}, {"state": "the saddle", "is": "a saddle", "energy_eV": -0.55, "lengths_Å": {"H129–O131": 1.01, "H132–C113": 1.51, "Al112–O128": 1.77, "O131–H132": 1.17, "O128–H129": 1.62, "Al112–C113": 2.05}, "angles_deg": {"H132–O131–H129": 97, "O128–H129–O131": 143, "O131–H132–C113": 168, "Al112–C113–H132": 74, "H129–O128–Al112": 97, "C113–Al112–O128": 107}, "imaginary_wavenumber_per_cm": 770, "bonded_neighbours_Å": {"Al112": "O98 1.70, O120 1.75, O128 1.77, C113 2.05", "C113": "H116 1.09, H115 1.10, H114 1.10, Al112 2.05", "O128": "H130 0.97, Al112 1.77", "H129": "O131 1.01", "O131": "H133 0.98, H129 1.01, H132 1.17", "H132": "O131 1.17"}, "bader_charges_e": {"Al112": 2.55, "C113": -0.72, "O128": -1.45, "H129": 0.66, "O131": -1.2, "H132": 0.53}, "gap_eV": {"r²SCAN+rVV10": 5.93, "HSE06-D3(BJ)": 6.87}, "dipole_e_Å": 0.43, "other_bonds_since_the_reactants": "O104–Al112 parted"}, {"state": "the path's end", "is": "a minimum", "energy_eV": -2.18, "lengths_Å": {"H129–O131": 0.97, "H132–C113": 1.09, "Al112–O128": 1.72, "O131–H132": 3.18, "O128–H129": 3.24, "Al112–C113": 4.1}, "bonded_neighbours_Å": {"Al112": "O98 1.71, O128 1.72, O120 1.73, O105 1.94", "C113": "H115 1.09, H116 1.09, H132 1.09, H114 1.09", "O128": "H130 0.97, Al112 1.72", "H129": "O131 0.97", "O131": "H133 0.96, H129 0.97", "H132": "C113 1.09"}, "bader_charges_e": {"Al112": 2.58, "C113": 0.0, "O128": -1.47, "H129": 0.61, "O131": -1.19, "H132": 0.01}, "gap_eV": {"r²SCAN+rVV10": 5.6, "HSE06-D3(BJ)": 6.6}, "dipole_e_Å": 0.3, "other_bonds_since_the_reactants": "O105–Al112 formed, and O104–Al112 parted"}, {"state": "the surface after the step", "is": "a minimum", "lengths_Å": {"Al112–O128": 1.73}, "stiff_vibrations_per_cm": [3443, 3886], "bonded_neighbours_Å": {"Al112": "O98 1.70, O120 1.73, O128 1.73, O105 1.93", "O128": "H130 0.96, Al112 1.73"}, "bader_charges_e": {"Al112": 2.59, "O128": -1.42}, "gap_eV": {"r²SCAN+rVV10": 5.72, "HSE06-D3(BJ)": 6.69}, "band_edges_from_the_vacuum_eV": {"r²SCAN+rVV10": {"highest_filled": -6.88, "lowest_empty": -1.16}, "HSE06-D3(BJ)": {"highest_filled": -7.71, "lowest_empty": -1.02}}, "dipole_e_Å": 0.38, "other_bonds_since_the_reactants": "O105–Al112 formed, and O104–Al112 parted"}, {"state": "the first leaving gas", "is": "a molecule of CH₄", "lengths_Å": {"H132–C113": 1.09}, "bonded_neighbours_Å": {"C113": "H132 1.09, H116 1.09, H115 1.09, H114 1.09", "H132": "C113 1.09"}, "bader_charges_e": {"C113": 0.02, "H132": -0.01}, "homo_lumo_gap_eV": {"r²SCAN+rVV10": 9.74, "HSE06-D3(BJ)": 10.18}}, {"state": "the second leaving gas", "is": "a molecule of H₂O", "lengths_Å": {"H129–O131": 0.96}, "stiff_vibrations_per_cm": [1642, 3810, 3913], "bonded_neighbours_Å": {"H129": "O131 0.96", "O131": "H133 0.96, H129 0.96"}, "bader_charges_e": {"H129": 0.57, "O131": -1.13}, "homo_lumo_gap_eV": {"r²SCAN+rVV10": 7.22, "HSE06-D3(BJ)": 7.97}}]}, "structures": {"about": "Positions in Å of the reacting groups and the atoms that hold them, with the vacuum along +z. The slab is periodic in its plane, so two bonded atoms may be printed a cell apart. The minima and saddles are r²SCAN+rVV10's.", "the path's start": "O98 1.31 11.14 13.85; O105 1.20 14.76 14.25; Al112 1.34 11.71 15.47; C113 1.07 10.41 16.89; H114 1.93 9.75 17.01; H115 0.21 9.77 16.66; H116 0.87 10.87 17.87; O120 2.68 12.86 15.50; O128 -0.14 12.87 15.54; H129 -1.03 12.46 15.37; H130 -0.01 13.67 14.97; O131 -2.52 11.73 15.17; H132 -2.87 11.26 15.93; H133 -2.60 11.11 14.42", "the saddle": "O98 1.26 11.18 13.74; O105 1.24 14.79 14.29; Al112 1.06 11.79 15.32; C113 0.70 10.16 16.51; H114 1.75 9.91 16.33; H115 0.24 9.17 16.42; H116 0.60 10.46 17.56; O120 2.56 12.63 15.65; O128 -0.34 12.88 15.47; H129 -1.48 11.74 15.33; H130 -0.07 13.75 15.14; O131 -1.67 10.76 15.46; H132 -0.59 10.45 15.80; H133 -1.98 10.36 14.62", "the path's end": "O98 1.29 11.52 13.59; O105 1.39 14.53 14.13; Al112 1.11 12.72 14.79; C113 2.20 8.88 15.74; H114 2.76 9.74 15.37; H115 2.56 7.97 15.26; H116 2.34 8.80 16.82; O120 2.56 12.66 15.74; O128 -0.48 12.95 15.39; H129 -2.08 10.22 14.69; H130 -0.99 12.14 15.58; O131 -1.69 10.46 15.54; H132 1.15 9.02 15.51; H133 -2.27 10.04 16.19"}, "run_times": ["search for the lowest product with the learned potential PET-MAD and D3(BJ), 2 runs (132 to 133 atoms): 383 to 746 s each on 16 vCPUs (AMD EPYC).", "first guesses at the step's saddles with the learned potential PET-MAD and D3(BJ), 2 runs (132 to 133 atoms): 399 to 565 s each on 16 vCPUs (AMD EPYC).", "relaxations with a learned potential, and not DFT, 3 runs (125 to 133 atoms): 23 to 65 s each on one shared H100.", "checks of the proposed structures with the learned potential PET-MAD and D3(BJ), 3 runs (132 to 133 atoms): 47 to 701 s each on 8 vCPUs (AMD EPYC, Intel Xeon).", "r²SCAN+rVV10 relaxation in our DFT code, with the learned potential PET-MAD choosing the steps, 16 runs (112 to 133 atoms): 32 to 238 s each on 16 vCPUs (AMD EPYC, Intel Xeon).", "r²SCAN+rVV10 single point in our DFT code, with a search for lower electronic states, 19 runs (112 to 133 atoms): 43 to 225 s each on 16 vCPUs (AMD EPYC, Intel Xeon).", "r²SCAN+rVV10 relaxation of a molecule in our DFT code, with the learned potential PET-MAD choosing the steps, 5 runs (3 to 20 atoms): 12 to 79 s each on 8 vCPUs (AMD EPYC, Intel Xeon).", "r²SCAN+rVV10 single point of a molecule in our DFT code, with a search for lower electronic states, 5 runs (3 to 20 atoms): 15 to 35 s each on 8 vCPUs (AMD EPYC).", "search for the step's paths with the learned potential PET-MAD and D3(BJ) (133 atoms): 6,391 s on 16 vCPUs (AMD EPYC).", "searches for saddles and their ends with a learned potential, and not DFT, 3 runs (133 atoms): 41 to 331 s each on one shared H100.", "turning groups about their bonds, with no energies: 5 s on 4 vCPUs (AMD EPYC).", "r²SCAN+rVV10 search for saddles and their ends in our DFT code, with the learned potential PET-MAD choosing the steps (133 atoms): 1,268 s on 16 vCPUs (AMD EPYC).", "rev-vdW-DF2 single point in our DFT code, with a search for lower electronic states, 2 runs (125 to 127 atoms): 61 to 211 s each on 16 vCPUs (AMD EPYC, Intel Xeon).", "RPBE single point in our DFT code, with a search for lower electronic states, 2 runs (125 to 127 atoms): 49 to 56 s each on 16 vCPUs (AMD EPYC).", "HSE06-D3(BJ) single point in our DFT code, with a search for lower electronic states (125 atoms): 25 s on one H100.", "ωB97M-V single point in our DFT code, with a search for lower electronic states, 2 runs (125 to 127 atoms): 30 s each on one H100.", "rev-vdW-DF2 single point of a molecule in our DFT code, with a search for lower electronic states, 3 runs (3 to 5 atoms): 11 to 28 s each on 8 vCPUs (AMD EPYC, Intel Xeon).", "RPBE single point of a molecule in our DFT code, with a search for lower electronic states, 3 runs (3 to 5 atoms): 6 to 16 s each on 8 vCPUs (AMD EPYC, Intel Xeon).", "HSE06-D3(BJ) single point of a molecule in our DFT code, with a search for lower electronic states, 3 runs (3 to 5 atoms): 12 to 25 s each on 8 vCPUs (AMD EPYC, Intel Xeon).", "ωB97M-V single point of a molecule in our DFT code, with a search for lower electronic states, 3 runs (3 to 5 atoms): 34 to 85 s each on 8 vCPUs (AMD EPYC, Intel Xeon).", "HSE06-D3(BJ) single point in our DFT code, with a search for lower electronic states (127 atoms): 17 s on one H200.", "rev-vdW-DF2 single points on 4 structures in our DFT code, with a search for lower electronic states (133 atoms): 280 s on 16 vCPUs (AMD EPYC).", "RPBE single points on 4 structures in our DFT code, with a search for lower electronic states (133 atoms): 241 s on 16 vCPUs (Intel Xeon).", "HSE06-D3(BJ) single points on 4 structures in our DFT code, with a search for lower electronic states (133 atoms): 60 s on one H100.", "ωB97M-V single points on 4 structures in our DFT code, with a search for lower electronic states (133 atoms): 124 s on one H100.", "r²SCAN+rVV10 force constants by finite differences in our DFT code, 5 runs (125 to 133 atoms): 646 to 2,352 s each on 16 vCPUs (AMD EPYC, Intel Xeon, Intel Xeon 6975P-C).", "r²SCAN+rVV10 force constants by finite differences in our DFT code, 3 runs (3 to 5 atoms): 35 to 149 s each on 8 vCPUs (AMD EPYC, Intel Xeon).", "single points of a molecule or a capped cluster in HSE06-D3(BJ), ωB97M-V, r²SCAN+rVV10, in a triple-zeta basis, in our DFT code, 8 runs (3 to 27 atoms): 4 to 75 s each on 8 vCPUs (AMD EPYC, Intel Xeon).", "CCSD(T) of a molecule or a capped cluster in a triple-zeta basis, with MP2 in a quadruple-zeta one, in our DFT code, 2 runs (19 to 21 atoms): 82 to 189 s each on 16 vCPUs (AMD EPYC, Intel Xeon).", "CCSD(T) of a molecule or a capped cluster in a triple-zeta basis, with MP2 in a quadruple-zeta one, in our DFT code, 3 runs (3 to 5 atoms): 4 to 15 s each on 8 vCPUs (AMD EPYC, Intel Xeon).", "CCSD(T) of a molecule or a capped cluster in a triple-zeta basis, with MP2 in a quadruple-zeta one, in our DFT code, 3 runs (27 atoms): 63 to 141 s each on 32 vCPUs (AMD EPYC, Intel Xeon)."]}